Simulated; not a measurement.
{"formula": "BaIr6Ga12", "space_group": "R-3m", "property": "plasma frequency and Fermi velocity", "method": {"name": "r²SCAN", "program": "The DFT code and BoltzTraP2 26.3.1", "known_error": "In our tests on 28 metals, its plasma frequencies missed the measured ones by 13% in the median and were mostly too high, most of all in the magnets Fe and FeSn, at 1.7 and 2.6 times the measured."}, "notes": ["BoltzTraP2 interpolated the bands from 1335 irreducible k-points. The sums over the Fermi surface are at 300 K, without spin–orbit coupling. The plasma frequency is Drude's, unscreened. All electrons are taken to have one mean free path λ, which isn't calculated. Correlations that make electrons heavier are left out."], "structure": {"cell": {"a": 11.491, "c": 8.609}, "sites": [["Ba", "3a", 0, 0, 0], ["Ir", "18h", 0.1366, 0.8634, 0.5928], ["Ga", "18g", 0.3823, 0, 0.5], ["Ga", "18h", 0.096, 0.904, 0.3183]], "relaxed_in": "r²SCAN", "starting_structure": "a calculated one from the Alexandria database"}, "values": {"plasma_frequency_eV": 3.39, "rms_fermi_velocity_1e5_m_per_s": 5.15, "resistivity_times_mean_free_path_1e-16_ohm_m2": 24.3, "lowest_plasma_frequency_eV": 2.88, "highest_plasma_frequency_eV": 3.62, "resistivity_times_mean_free_path_along_best_axis_1e-16_ohm_m2": 22.2, "resistivity_times_mean_free_path_along_worst_axis_1e-16_ohm_m2": 29.7}, "ground_state": {"method": "r²SCAN", "program": "dft", "energy_above_hull_meV_per_atom": 1, "magnetic_order": "none"}, "notes_on_the_results": {"notes": ["The plasma frequency is 3.62 eV in the ab plane and 2.88 along c, with a root mean square of 3.39. On their own k-mesh, these sums have 0.29 states per eV and atom at the Fermi level.", "The resistivity times λ is 22.2 × 10⁻¹⁶ Ω m² in the ab plane and 29.7 along c, with a harmonic mean of 24.3."]}, "run_times": {"this_property": ["r²SCAN single point with band energies, 10 runs (19 atoms, 175 k-points): from 11 s (bands at 34 k-points) to 5.1 min (bands at 668 k-points) on 16 vCPUs, summing to 15 min.", "BoltzTraP2, band interpolation and Boltzmann transport, 5 runs (19 atoms, 7 bands): from 4 s (34 irreducible k-points) to 12 s (1,335 irreducible k-points) on 4 vCPUs (Intel Xeon), summing to 31 s.", "Together these used 4.0 vCPU-hours."]}}